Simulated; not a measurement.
{"formula": "Y6MnAs2", "space_group": "P-62m", "property": "magnetic ground state among collinear orders", "method": {"name": "r²SCAN+rVV10", "program": "dft", "known_error": "On metals of V to Ni other than oxides and halides in our tests, it told rightly whether a magnet has a net moment or is an antiferromagnet in 82 of 96, made strong magnets' net moments 14% too large on average, and gave moments to 13 of 22 that have no magnetic order. Its competing phases and elements may have used any of our builds. Put on one zero, their energies agreed within 0.13 meV per atom in nine of ten, but about one magnetic run in fifty ended in another state."}, "notes": ["The moments are spins alone, and a site's is that within a sphere whose radius is about 0.4 of its atom's shortest bond.", "A label such as Y1 counts that element's sites, in the structure's order.", "The polarisation is averaged over about 0.1 eV.", "Moments that are too large can reverse the polarisation's sign, as they do in iron.", "In our tests, without rVV10, r²SCAN made most magnetic metals' net moments too large, a few by over half. A weak moment can be several times too large, and even a large one may not be real."], "caution": "Some of these results are doubtful; see the notes after them.", "structure": {"cell": {"a": 7.858, "c": 4.291}, "sites": [["Y", "3f", 0.4126, 0, 0], ["Y", "3g", 0.7507, 0, 0.5], ["Mn", "1a", 0, 0, 0], ["As", "2d", "1/3", "2/3", 0.5]], "relaxed_in": "r²SCAN+rVV10", "starting_structure": "a calculated one from the Open Quantum Materials Database"}, "values": {"magnetic_order": "ferrimagnetic", "kind_of_order_is_decided_in_this_method": true, "net_moment_μB_per_formula_unit": 1.4, "magnetisation_T": 0.071, "site_moments_μB": {"Y1": 0.42, "Y2": 0.34, "Mn": -3.74}, "spin_polarisation_at_fermi_level_percent": 32, "list_of_orders": [{"order": "parallel spins on Mn", "energy_meV_per_magnetic_atom": 0}, {"order": "spins opposed in none of the Mn–Mn pairs at 4.29 Å and 1/3 at 7.86 Å", "energy_meV_per_magnetic_atom": 79}, {"order": "spins opposed in none of the Mn–Mn pairs at 4.29 Å and 2/3 at 7.86 Å", "energy_meV_per_magnetic_atom": 156}, {"order": "spins opposed in all of the Mn–Mn pairs at 4.29 Å and none at 7.86 Å", "energy_meV_per_magnetic_atom": 335}]}, "ground_state": {"method": "r²SCAN+rVV10", "program": "dft", "energy_above_hull_meV_per_atom": 53}, "notes_on_the_results": {"notes": ["By their coarse meshes of k-points, the list's energies can be several meV off.", "The largest moments, on Mn, are outweighed by an opposed spin that is spread over the other atoms and between them.", "This is the lowest state found from six collinear starts. The list's distances and energies, per Mn, are from rougher runs with fewer k-points, on the structure relaxed from parallel spins. With the two compared states relaxed and with the full k-points, the best other state of short period whose large spins aren't parallel (spins opposed in none of the pairs at 4.29 Å and 2/3 at 7.86 Å) lies 150 meV per Mn higher. An order that turns over less often, as with two layers up and two down, or unevenly, as with one spin in four, lies closer to parallel spins, at +79 meV per Mn in the rougher runs, but isn't counted as the best other state. The list leaves out further states, from +383 up."]}}